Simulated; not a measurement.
{"formula": "C7H7ClCuN", "space_group": "P2_1/c", "property": "effective masses", "method": {"name": "r²SCAN+rVV10 without spin–orbit coupling or phonons, as the bare bands' conductivity masses, averaged over each edge's carriers at 300 K", "program": "The DFT code and BoltzTraP2 26.3.1"}, "notes": ["A carrier's mass is the harmonic mean over directions.", "The distance to the next band is the least at one k-point, among the states within 0.1 eV of the edge.", "A density-of-states mass gives the effective density of states at 300 K, and can lie under the conductivity mass where a band isn't parabolic.", "Coordinates of k are in the reciprocal axes of the conventional cell.", "The remaining notes are on the crystal's structure and ground state.", "r²SCAN binds monovalent Cu in halides too weakly against divalent Cu and the metal, by 0.3 to 0.5 eV for each Cu atom in our tests against measurement. So it makes the real CuCl, CuBr and CuI unstable, and halides with less Cu too stable.", "r²SCAN+rVV10 puts Cu's and Ag's filled d levels too high, so such a compound's gap is typically 0.6 to 1.1 eV too narrow, and can close."], "caution": "Some of these results are doubtful; see the notes after them.", "structure": {"cell": {"a": 7.858, "b": 9.354, "c": 10.476, "beta": 109.89}, "sites": [["N", "4e", 0.1641, 0.0112, 0.2879], ["H", "4e", 0.036, 0.5717, 0.1352], ["H", "4e", 0.1118, 0.7073, 0.5231], ["H", "4e", 0.198, 0.2195, 0.5852], ["H", "4e", 0.2793, 0.0594, 0.8005], ["H", "4e", 0.341, 0.5646, 0.6971], ["H", "4e", 0.4861, 0.1308, -0.0092], ["H", "4e", 0.5238, 0.2448, 0.1406], ["Cu", "4e", 0.3531, 0.1219, 0.4248], ["C", "4e", 0.0079, 0.5098, 0.2131], ["C", "4e", 0.0721, 0.6463, 0.5963], ["C", "4e", 0.1076, 0.1455, 0.9073], ["C", "4e", 0.1449, 0.0649, 0.8072], ["C", "4e", 0.2014, 0.5674, 0.6934], ["C", "4e", 0.2457, 0.2247, 0.0127], ["C", "4e", 0.4315, 0.2085, 0.0436], ["Cl", "4e", 0.3921, 0.5748, 0.1177]], "relaxed_in": "r²SCAN+rVV10", "starting_structure": "a measured one from the Crystallography Open Database"}, "values": {"electron_mass_mₑ": 9.8, "electron_masses_by_direction_mₑ": {"at 5° from the normal to the ab plane": 6.9, "along b": 11, "at 5° from a": 14}, "electron_mass_within_layers_mₑ": 10, "electron_density_of_states_mass_mₑ": 12, "effective_density_of_conduction_states_at_300_K_per_cm3": 1.1e+21, "conduction_bottom_at": "zone-boundary point k = (0.5, 0.5, −0.5)", "distance_to_the_next_conduction_band_eV": 0.0, "hole_mass_mₑ": 8.3, "hole_masses_by_direction_mₑ": {"at 17° from [101]": 5.8, "along b": 7.0, "along [10−1]": 21}, "hole_mass_within_layers_mₑ": 6.4, "hole_density_of_states_mass_mₑ": 5.8, "effective_density_of_valence_states_at_300_K_per_cm3": 3.5e+20, "valence_top_at": "Γ", "distance_to_the_next_valence_band_eV": 0.0}, "ground_state": {"method": "r²SCAN+rVV10", "program": "dft", "energy_above_hull_meV_per_atom": 216, "magnetic_order": "none"}, "notes_on_the_results": {"notes": ["Two bands meet at the conduction bottom, to within 5 meV."], "on_the_method": {"known_error": "We have no test on bands as narrow as its electrons' and holes', whose masses depend strongly on the functional, and whose real carriers often hop as small polarons."}}, "run_times": {"this_property": ["r²SCAN+rVV10 single point with band energies, 6 runs (68 atoms, 16 k-points): from 9 s (bands at 1 k-point) to 83 s (bands at 320 k-points) on 16 vCPUs (AMD EPYC), summing to 4.9 min.", "BoltzTraP2, band interpolation and Boltzmann transport (68 atoms, 8 bands, 312 irreducible k-points): 3 s on 4 vCPUs (AMD EPYC).", "Together these used 79 vCPU-minutes."]}}